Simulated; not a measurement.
{"formula": "Mn2O2Se", "space_group": "I4/mmm", "property": "plasma frequency and Fermi velocity", "method": {"name": "r²SCAN", "program": "The DFT code and BoltzTraP2 26.3.1", "known_error": "In our tests on 28 metals, its plasma frequencies missed the measured ones by 13% in the median and were mostly too high, most of all in the magnets Fe and FeSn, at 1.7 and 2.6 times the measured."}, "notes": ["BoltzTraP2 interpolated the bands from 4784 irreducible k-points. The sums over the Fermi surface are at 300 K, without spin–orbit coupling. The plasma frequency is Drude's, unscreened. All electrons are taken to have one mean free path λ, which isn't calculated. Correlations that make electrons heavier are left out.", "These are the figures of the magnetic order that is given, and can change much with that order.", "The remaining notes are on the crystal's structure and ground state.", "Without a U, r²SCAN can turn an insulating oxide or halide with moments into a metal.", "r²SCAN can give a metal moments that are too large, or that the real one lacks, and can choose the wrong order.", "r²SCAN's large moments on Mn made several metals' volumes over 5% too large in our tests."], "caution": "The crystal's structure or ground state is in some doubt; see the notes after the results.", "structure": {"cell": {"a": 2.89, "c": 16.137}, "sites": [["Mn", "4e", 0, 0, 0.1692], ["O", "4e", 0, 0, 0.3172], ["Se", "2a", 0, 0, 0]], "relaxed_in": "r²SCAN", "starting_structure": "a calculated one from the Alexandria database"}, "values": {"plasma_frequency_eV": 6.01, "rms_fermi_velocity_1e5_m_per_s": 9.07, "resistivity_times_mean_free_path_1e-16_ohm_m2": 13.4, "lowest_plasma_frequency_eV": 0.34, "highest_plasma_frequency_eV": 7.35, "resistivity_times_mean_free_path_along_best_axis_1e-16_ohm_m2": 8.96, "resistivity_times_mean_free_path_along_worst_axis_1e-16_ohm_m2": null}, "ground_state": {"method": "r²SCAN", "program": "dft", "energy_above_hull_meV_per_atom": 116, "magnetic_order": "antiferromagnetic"}, "notes_on_the_results": {"notes": ["The plasma frequency is 7.35 eV in the ab plane and 0.34 along c, with a root mean square of 6.01. On their own k-mesh, these sums have 0.23 states per eV and atom at the Fermi level.", "The resistivity times λ is 8.96 × 10⁻¹⁶ Ω m² in the ab plane and 3100 along c, with a harmonic mean of 13.4. A product of over 999 isn't given as a value, since it is only rough, and the k-mesh's noise can make it far too low.", "The remaining notes are on the crystal's structure and ground state.", "The crystal's relaxation began in space group P-3m1 with 5 atoms in the primitive cell, and didn't keep that symmetry, though it ended within 0.03 Å of some that it had lacked.", "The pattern of the opposed spins is in doubt, since the order that was lowest in rougher runs seems to lack a change of structure by which the ground state gained.", "Against the structure on which the magnetic orders were first compared, the lowest one's relaxation strains the crystal by up to 40.3% and shifts atoms by up to 0.95 Å."]}, "run_times": {"this_property": ["r²SCAN single point with band energies, 15 runs (10 atoms, 630 k-points, spin-polarised): from 17 s (bands at 320 k-points) to 58 s (bands at 797 k-points) on 16 vCPUs, summing to 7.8 min.", "BoltzTraP2, band interpolation and Boltzmann transport, 4 runs (10 atoms, 8 bands): from 10 s (292 irreducible k-points) to 19 s (1,734 irreducible k-points) on 4 vCPUs (AMD EPYC), summing to 54 s.", "BoltzTraP2, band interpolation and Boltzmann transport (10 atoms, 8 bands, 4,784 irreducible k-points): 2.0 min on 32 vCPUs (AMD EPYC).", "Together these used 3.2 vCPU-hours."]}}